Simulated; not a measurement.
{"formula": "La2RhSi3", "space_group": "P6/mmm", "property": "phonon-limited electrical resistivity", "method": {"name": "Harmonic phonons and their coupling to the electrons by linear response in r²SCAN, without spin–orbit coupling, and then the Boltzmann equation, whose result our own script scales to the converged plasma energy", "program": "dft", "known_error": "In our tests it gave 0.35 to 1.6 times the measured resistivities of 37 compounds, and typically 0.85 times."}, "notes": ["The mesh of phonons stands for a supercell 13 Å wide. The electrons' smearing of 0.4 eV, with which the phonons were calculated, can hide a weak charge-density wave. For the sums over the Fermi surface, the phonons and their coupling were interpolated onto a much denser mesh.", "The resistivity that is given without an axis is the inverse of the conductivity's mean over directions, the mean free path is a mean too, and the plasma energy a root mean square.", "In our tests on 20 superconductors, λ in r²SCAN was typically 1.5 times the value inferred from experiment."], "caution": "Some of these results are doubtful; see the notes after them.", "structure": {"cell": {"a": 8.293, "c": 4.37}, "sites": [["La", "1a", 0, 0, 0], ["La", "3f", 0.5, 0, 0], ["Rh", "2d", "1/3", "2/3", 0.5], ["Si", "6m", 0.1667, 0.3334, 0.5]], "relaxed_in": "r²SCAN", "starting_structure": "a calculated one from the Materials Project"}, "values": {"resistivity_300K_microohm_cm": 43, "resistivity_by_axis_300K_microohm_cm": {"a": 42, "c": 44}, "resistivity_rise_300K_percent_per_K": 0.37, "resistivity_77K_microohm_cm": 6.4, "resistivity_of_8nm_wire_along_best_of_three_axes_300K_microohm_cm": 67, "current_weighted_mean_free_path_300K_nm": 10, "drude_lifetime_300K_fs": 16, "electronic_thermal_conductivity_by_wiedemann_franz_300K_W_per_m_K": 17, "plasma_energy_eV": 2.7, "plasma_energy_by_axis_eV": {"a": 2.6, "c": 2.8}, "root_mean_square_fermi_speed_1e6_m_per_s": 0.43, "states_of_both_spins_at_fermi_level_per_eV_per_atom": 0.32, "electron_phonon_coupling_lambda": 0.3, "transport_electron_phonon_coupling": 0.27, "phonon_energy_below_which_half_of_the_transport_coupling_lies_meV": 16, "phonon_energy_below_which_half_of_the_resistivity_at_77K_lies_meV": 13}, "ground_state": {"method": "r²SCAN", "program": "dft", "energy_above_hull_meV_per_atom": 0, "magnetic_order": "none"}, "notes_on_the_results": {"notes": ["The density of states is averaged over much less than 0.1 eV, and a mean over that range differs from it.", "In μΩ cm, the resistivity is 1207 times the transport coupling, λ_tr, over the square of the plasma energy in eV, times 0.94 for how fully 300 K excites the phonons, and times 0.96 for the rest: the current favours the states that scatter least, and the bands change within kT of the Fermi level. The rise with temperature and the value at 77 K are by Ziman's formula, which at 77 K lay 10 to 80% above the full Boltzmann equation in our tests.", "The wire is a square one along c, the best of three directions at right angles, whose walls scatter every electron diffusely. Wires in other directions may differ: in our two tests on cubic metals, they gave up to 7% more in NiAl, and about twice as much in ReO₃.", "The mean free path isn't scaled to the converged plasma energy, and its convergence with the mesh for the Fermi surface wasn't checked. With an eighth of the points on the mesh for the Fermi surface, the resistivity comes out within 1%, and the wire's differs by 1%. The full mesh's density of states is within 3% of the converged one. The phonons' own mesh wasn't refined. At q = (0, 0, 0.5) and q = (0.5, 0, 0.5) in the reciprocal axes of the cell that is given, where a distortion would double the primitive cell, the phonons are merely interpolated, so an instability there could be missed.", "The remaining notes are on the crystal's structure and ground state.", "The crystal's relaxation began in space group P6_3/mmc with 24 atoms in the primitive cell, and ended within 0.03 Å of the higher symmetry of space group P6/mmm."]}, "run_times": {"this_property": ["r²SCAN single point, 2 runs (12 atoms): 8 s (54 k-points) and 20 s (396 k-points) on 4 vCPUs (AMD EPYC).", "r²SCAN relaxation (12 atoms, 225 k-points, 2 steps): 8 s on 16 vCPUs (AMD EPYC).", "r²SCAN DFPT electron–phonon coupling with its ground state, Boltzmann resistivity and Eliashberg equations (12 atoms, 324 k-points, 12-point q-mesh, 6,144-point fine k- and q-mesh): 14 min on 60 vCPUs (Intel Xeon).", "Together these used 14 vCPU-hours."]}}